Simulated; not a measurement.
{"series": "XPS lines: OH on the dangling bonds in a stack of Si₄O₅N₂ on Si(001)", "what_changes": "the site. The atom with the hole differs too, as each member says", "about": "These values are gathered from the members' own records, and the series may have further members that aren't given here. A pair of members is compared in the methods that have both. The methods disagree on it if two put it in opposite orders, each by more than any stated margin, and it's otherwise too close to tell if one is within that margin. Signs are counted likewise. A percentage is null where the mean size is within the margin. Agreement between methods doesn't show that they're right.", "quantities": [{"quantity": "the added atom's O 1s binding energy from the valence edge of Si, in eV, with the defect in charge 0", "methods_and_checks": ["XPS binding energies by ΔSCF in VASP 6.6.1, with plane waves to 420 eV and PAW potentials, in the screened hybrid HSE06, the meta-GGA r²SCAN and the GGA PBEsol, each self-consistent. A binding energy is the total energy with one core electron taken from one atom, less the ground state's, with the atoms held. The valence electrons relax about the hole. The hole is spherical and has no spin, and the other core electrons are frozen, so there are no multiplets, spin–orbit splittings, satellites or widths. The structures were relaxed beforehand in our DFT code's HSE06. The runs have the one k-point (¼, ¼, ¼). The electron leaves the cell, and the hole's periodic images are removed by this study's own solution of Komsa and Pasquarello's model, with the layers' calculated optical permittivities. That leaves a lone hole at its nearest interface, with the thick layer on each side going on for ever, and with any layer of under 8.5 Å between them as it is. No layer has free carriers. The defect has the lowest form that a search found near its site, from starts that were built by rule or proposed by learned potentials. It's named as it was built, and its bonds show what it became. Only a few of the added and near atoms have a hole. Most near ones were picked for a bond to an added atom or for the largest change of their potential in our DFT code, so they aren't typical. Each charge has the spin that a search for lower electronic states found in our DFT code, and keeps it with the hole. Of the charges that stayed at the defect, those given are up to three that HSE06 has lowest as the Fermi level crosses the gap of Si, with the one at its top, and the neutral one of a bare O vacancy. None under −4 was tried, and those over +4 only for some impurities and added protons. The defect's own images are removed by that model too, with static permittivities, and its cell is lined up with the clean stack at the far atoms. Each binding energy is calculated as a difference from the same line in a gas, and put on an absolute scale by the measured O 1s at 539.9 eV in H₂O (as given in Huang, J. Chem. Theory Comput., 20, 7990, 2024). A shift uses no measured value. The valence edge of Si is its bulk's, at the layer's middle in the clean stack, in each functional's own bands, and a crystal's includes spin–orbit coupling. Its distance from this cell's last filled level is our DFT code's, with r²SCAN's for PBEsol. A measurement from the Fermi level is higher by that level's height over the edge. Against measurements, this study's HSE06 values (r²SCAN's at metals) were off on average by 0.32 eV (28.4%) in 55 shifts of atoms at interfaces or defects (with the right sign in 50 of the 51 of 0.3 eV or more), 0.33 eV (12.1%) in 16 shifts between layers (with the right sign in 16 of the 16 of 0.3 eV or more) and 0.42 eV (42% of a typical shift of 1 eV) in 38 lines counted from another element's or from a metal's Fermi level. Our marks are 25% with nine right signs in ten for each of the first two groups, and 0.5 eV for the third. By those, the first misses. Without GeO₂'s values, whose miss led us to change Ge's PAW file, the first group was 0.29 eV (26.6%) off, and the first misses. 49 more measured values have no calculated one. A measured peak's assignment to a bonding is itself often inferred, and some were measured on another shell, as Ga's and Ge's 3d. Of the shifts in the first two groups, O's 12 were 0.50 eV (32.1%) off. As a test of the frozen core, HSE06's shifts between gas molecules were set against all-electron ΔSCF in PySCF: O 1s was, on average over 15 shifts, 0.02 eV (1%) off. Each value is one atom's, in one small model, and atoms of one bonding differ by a few tenths of an eV in a glass. The core is frozen but for the hole."], "members": [{"member": "a dangling bond on Si, backed by three Si (a centre of the Pb family), with OH (built at H119), 0.7 Å into the Si from interface 1: O237, added, with bonds to one H and one Si", "HSE06": 531.07, "r²SCAN": 531.39, "PBEsol": 531.54}, {"member": "a dangling bond on Si, backed by three Si (a model of the Pb1 centre), with OH (built at H122), 0.1 Å into the amorphous Si₄O₅N₂ from interface 2: O237, added, with bonds to one H and one Si", "HSE06": 530.65, "r²SCAN": 531.0, "PBEsol": 531.15}, {"member": "a dangling bond on Si, backed by two N and one O, with OH (built at H148), 4.2 Å into the amorphous Si₄O₅N₂ from interface 1: O237, added, with bonds to one H and one Si", "HSE06": 531.97, "r²SCAN": 532.3, "PBEsol": 532.4}], "agreement": {"margin": 0.1, "all methods": {"on_each_member's_sign": {"agree": 3, "disagree": 0}, "on_each_pair's_order": {"agree": 3, "disagree": 0}}, "r²SCAN against HSE06": {"on_each_member's_sign": {"agree": 3, "disagree": 0}, "on_each_pair's_order": {"agree": 3, "disagree": 0}, "mean_difference": 0.333, "mean_absolute_difference_as_percent_of_the_mean_size": 0.1, "mean_absolute_difference_in_changes_between_members_as_percent_of_their_mean_size": 2.3}, "PBEsol against HSE06": {"on_each_member's_sign": {"agree": 3, "disagree": 0}, "on_each_pair's_order": {"agree": 3, "disagree": 0}, "mean_difference": 0.467, "mean_absolute_difference_as_percent_of_the_mean_size": 0.1, "mean_absolute_difference_in_changes_between_members_as_percent_of_their_mean_size": 5.3}}}, {"quantity": "the change that the defect makes in an atom's Si 2p binding energy, in eV, with the defect in charge 0", "methods_and_checks": ["XPS binding energies by ΔSCF in VASP 6.6.1, with plane waves to 420 eV and PAW potentials, in the screened hybrid HSE06, the meta-GGA r²SCAN and the GGA PBEsol, each self-consistent. A binding energy is the total energy with one core electron taken from one atom, less the ground state's, with the atoms held. The valence electrons relax about the hole. The hole is spherical and has no spin, and the other core electrons are frozen, so there are no multiplets, spin–orbit splittings, satellites or widths. The structures were relaxed beforehand in our DFT code's HSE06. The runs have the one k-point (¼, ¼, ¼). The electron leaves the cell, and the hole's periodic images are removed by this study's own solution of Komsa and Pasquarello's model, with the layers' calculated optical permittivities. That leaves a lone hole at its nearest interface, with the thick layer on each side going on for ever, and with any layer of under 8.5 Å between them as it is. No layer has free carriers. The defect has the lowest form that a search found near its site, from starts that were built by rule or proposed by learned potentials. It's named as it was built, and its bonds show what it became. Only a few of the added and near atoms have a hole. Most near ones were picked for a bond to an added atom or for the largest change of their potential in our DFT code, so they aren't typical. Each charge has the spin that a search for lower electronic states found in our DFT code, and keeps it with the hole. Of the charges that stayed at the defect, those given are up to three that HSE06 has lowest as the Fermi level crosses the gap of Si, with the one at its top, and the neutral one of a bare O vacancy. None under −4 was tried, and those over +4 only for some impurities and added protons. The defect's own images are removed by that model too, with static permittivities, and its cell is lined up with the clean stack at the far atoms. Each binding energy is calculated as a difference from the same line in a gas, and put on an absolute scale by the measured Si 2p at 107.3 eV in SiH₄ (as given in Ozaki, arXiv:1607.05544, 2016). A shift uses no measured value. The valence edge of Si is its bulk's, at the layer's middle in the clean stack, in each functional's own bands, and a crystal's includes spin–orbit coupling. Its distance from this cell's last filled level is our DFT code's, with r²SCAN's for PBEsol. A measurement from the Fermi level is higher by that level's height over the edge. Against measurements, this study's HSE06 values (r²SCAN's at metals) were off on average by 0.32 eV (28.4%) in 55 shifts of atoms at interfaces or defects (with the right sign in 50 of the 51 of 0.3 eV or more), 0.33 eV (12.1%) in 16 shifts between layers (with the right sign in 16 of the 16 of 0.3 eV or more) and 0.42 eV (42% of a typical shift of 1 eV) in 38 lines counted from another element's or from a metal's Fermi level. Our marks are 25% with nine right signs in ten for each of the first two groups, and 0.5 eV for the third. By those, the first misses. Without GeO₂'s values, whose miss led us to change Ge's PAW file, the first group was 0.29 eV (26.6%) off, and the first misses. 49 more measured values have no calculated one. A measured peak's assignment to a bonding is itself often inferred, and some were measured on another shell, as Ga's and Ge's 3d. Of the shifts in the first two groups, Si's 36 were 0.20 eV (10.8%) off. As a test of the frozen core, HSE06's shifts between gas molecules were set against all-electron ΔSCF in PySCF: Si 2p was, on average over 5 shifts, 0.26 eV (12%) too large. Each value is one atom's, in one small model, and atoms of one bonding differ by a few tenths of an eV in a glass. The core is frozen but for the hole."], "members": [{"member": "a dangling bond on Si, backed by three Si (a centre of the Pb family), with OH (built at H119), 0.7 Å into the Si from interface 1: Si112, bonded to the added O, with bonds to three Si and one O", "HSE06": 0.67, "r²SCAN": 0.67, "PBEsol": 0.63}, {"member": "a dangling bond on Si, backed by three Si (a model of the Pb1 centre), with OH (built at H122), 0.1 Å into the amorphous Si₄O₅N₂ from interface 2: Si2, bonded to the added O, with bonds to three Si and one O", "HSE06": 0.57, "r²SCAN": 0.56, "PBEsol": 0.52}, {"member": "a dangling bond on Si, backed by two N and one O, with OH (built at H148), 4.2 Å into the amorphous Si₄O₅N₂ from interface 1: Si147, bonded to the added O, with bonds to two N and two O", "HSE06": 0.59, "r²SCAN": 0.59, "PBEsol": 0.55}], "agreement": {"margin": 0.1, "all methods": {"on_each_member's_sign": {"agree": 3, "disagree": 0}, "on_each_pair's_order": {"agree": 0, "disagree": 0, "too_close_to_tell": 3}}, "r²SCAN against HSE06": {"on_each_member's_sign": {"agree": 3, "disagree": 0}, "on_each_pair's_order": {"agree": 0, "disagree": 0, "too_close_to_tell": 3}, "mean_difference": -0.00333, "mean_absolute_difference_as_percent_of_the_mean_size": 0.5, "mean_absolute_difference_in_changes_between_members_as_percent_of_their_mean_size": null}, "PBEsol against HSE06": {"on_each_member's_sign": {"agree": 3, "disagree": 0}, "on_each_pair's_order": {"agree": 0, "disagree": 0, "too_close_to_tell": 3}, "mean_difference": -0.0433, "mean_absolute_difference_as_percent_of_the_mean_size": 7.1, "mean_absolute_difference_in_changes_between_members_as_percent_of_their_mean_size": null}}}, {"quantity": "the change that the defect makes in an atom's O 1s binding energy, in eV, with the defect in charge 0", "methods_and_checks": ["XPS binding energies by ΔSCF in VASP 6.6.1, with plane waves to 420 eV and PAW potentials, in the screened hybrid HSE06, the meta-GGA r²SCAN and the GGA PBEsol, each self-consistent. A binding energy is the total energy with one core electron taken from one atom, less the ground state's, with the atoms held. The valence electrons relax about the hole. The hole is spherical and has no spin, and the other core electrons are frozen, so there are no multiplets, spin–orbit splittings, satellites or widths. The structures were relaxed beforehand in our DFT code's HSE06. The runs have the one k-point (¼, ¼, ¼). The electron leaves the cell, and the hole's periodic images are removed by this study's own solution of Komsa and Pasquarello's model, with the layers' calculated optical permittivities. That leaves a lone hole at its nearest interface, with the thick layer on each side going on for ever, and with any layer of under 8.5 Å between them as it is. No layer has free carriers. The defect has the lowest form that a search found near its site, from starts that were built by rule or proposed by learned potentials. It's named as it was built, and its bonds show what it became. Only a few of the added and near atoms have a hole. Most near ones were picked for a bond to an added atom or for the largest change of their potential in our DFT code, so they aren't typical. Each charge has the spin that a search for lower electronic states found in our DFT code, and keeps it with the hole. Of the charges that stayed at the defect, those given are up to three that HSE06 has lowest as the Fermi level crosses the gap of Si, with the one at its top, and the neutral one of a bare O vacancy. None under −4 was tried, and those over +4 only for some impurities and added protons. The defect's own images are removed by that model too, with static permittivities, and its cell is lined up with the clean stack at the far atoms. Each binding energy is calculated as a difference from the same line in a gas, and put on an absolute scale by the measured O 1s at 539.9 eV in H₂O (as given in Huang, J. Chem. Theory Comput., 20, 7990, 2024). A shift uses no measured value. The valence edge of Si is its bulk's, at the layer's middle in the clean stack, in each functional's own bands, and a crystal's includes spin–orbit coupling. Its distance from this cell's last filled level is our DFT code's, with r²SCAN's for PBEsol. A measurement from the Fermi level is higher by that level's height over the edge. Against measurements, this study's HSE06 values (r²SCAN's at metals) were off on average by 0.32 eV (28.4%) in 55 shifts of atoms at interfaces or defects (with the right sign in 50 of the 51 of 0.3 eV or more), 0.33 eV (12.1%) in 16 shifts between layers (with the right sign in 16 of the 16 of 0.3 eV or more) and 0.42 eV (42% of a typical shift of 1 eV) in 38 lines counted from another element's or from a metal's Fermi level. Our marks are 25% with nine right signs in ten for each of the first two groups, and 0.5 eV for the third. By those, the first misses. Without GeO₂'s values, whose miss led us to change Ge's PAW file, the first group was 0.29 eV (26.6%) off, and the first misses. 49 more measured values have no calculated one. A measured peak's assignment to a bonding is itself often inferred, and some were measured on another shell, as Ga's and Ge's 3d. Of the shifts in the first two groups, O's 12 were 0.50 eV (32.1%) off. As a test of the frozen core, HSE06's shifts between gas molecules were set against all-electron ΔSCF in PySCF: O 1s was, on average over 15 shifts, 0.02 eV (1%) off. Each value is one atom's, in one small model, and atoms of one bonding differ by a few tenths of an eV in a glass. The core is frozen but for the hole."], "members": [{"member": "a dangling bond on Si, backed by three Si (a model of the Pb1 centre), with OH (built at H122), 0.1 Å into the amorphous Si₄O₅N₂ from interface 2: O208, 2.7 Å from the defect's centre, with bonds to two Si", "HSE06": 0.36, "r²SCAN": 0.37, "PBEsol": 0.38}, {"member": "a dangling bond on Si, backed by two N and one O, with OH (built at H148), 4.2 Å into the amorphous Si₄O₅N₂ from interface 1: O209, 2.5 Å from the defect's centre, with bonds to two Si", "HSE06": 0.21, "r²SCAN": 0.21, "PBEsol": 0.21}], "agreement": {"margin": 0.1, "all methods": {"on_each_member's_sign": {"agree": 2, "disagree": 0}, "on_each_pair's_order": {"agree": 1, "disagree": 0}}, "r²SCAN against HSE06": {"on_each_member's_sign": {"agree": 2, "disagree": 0}, "on_each_pair's_order": {"agree": 1, "disagree": 0}, "mean_difference": 0.005, "mean_absolute_difference_as_percent_of_the_mean_size": 1.8, "mean_absolute_difference_in_changes_between_members_as_percent_of_their_mean_size": 6.7}, "PBEsol against HSE06": {"on_each_member's_sign": {"agree": 2, "disagree": 0}, "on_each_pair's_order": {"agree": 1, "disagree": 0}, "mean_difference": 0.01, "mean_absolute_difference_as_percent_of_the_mean_size": 3.5, "mean_absolute_difference_in_changes_between_members_as_percent_of_their_mean_size": 13.3}}}]}